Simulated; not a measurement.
{"formula": "Cu3NbSe2S2", "space_group": "Cmm2", "property": "point defect", "of": {"defect": "N on S's site"}, "method": {"name": "r²SCAN supercell at one k-point, searched from several starting structures in PBEsol, corrected for its size, and set against HSE06's band edges", "program": "VASP 6.6.1, with our DFT code for the band edges and the permittivity, and pydefect 0.10.1 for the correction", "known_error": "Twenty-four acceptors' levels were 0.26 eV from measured ones on average, and mostly too deep; formation energies were 0.5 eV off for Schottky and Frenkel pairs, nearly all in halides, and a like calculation of neutral oxygen vacancies was 0.8 eV off."}, "notes": ["Charges from +1 to −1 were calculated, in a supercell of 48 atoms whose images lie 9.8 Å apart. There, at one mean-value k-point, away from Γ, VASP relaxed nine defect structures with PBEsol, and then, with r²SCAN, the best at each charge that the defect held. A relaxation stops, often at its first step in the second functional, once it is predicted to gain under 4 meV more in the first or 8 meV in the second, and that gain is counted. One that runs out of steps may have up to 50 meV left. The size correction (after Kumagai and Oba) uses a static permittivity of 6.8 to 6.9 by axis.", "N₂ is taken as no richer than at 1000 K and 1 bar, and all else is at 0 K.", "The remaining notes are on the crystal's structure and ground state.", "r²SCAN puts Cu's and Ag's filled d levels too high, so such a compound's gap is typically 0.6 to 1.1 eV too narrow, and can close."], "caution": "Some of these results are doubtful; see the notes after them.", "structure": {"cell": {"a": 7.763, "b": 8.004, "c": 5.568}, "sites": [["Cu", "2a", 0, 0, 0], ["Cu", "4c", 0.25, 0.25, 0.4815], ["Nb", "2a", 0, 0, 0.4952], ["Se", "4d", 0.2585, 0, 0.7445], ["S", "4e", 0, 0.2344, 0.2519]], "relaxed_in": "r²SCAN", "starting_structure": "a calculated one from the Materials Project"}, "values": {"host_band_gap_eV": 2.32, "stable_charges": [0, -1], "further_charges_may_be_stable": true, "transition_levels": [{"charges": "0/-1", "above_valence_band_eV": null, "below_conduction_band_eV": null}], "formation_energy_with_fermi_level_at_valence_band_top_eV": {"+1": 2.95, "0": null, "-1": 3.62}, "formation_energy_with_fermi_level_in_mid_gap_eV": 2.46, "growth_for_these_energies": {"favours_the_defect": "most", "chemical_potentials_from_elements_at_0_K_eV": {"N": -1.03, "S": -0.87}, "in_equilibrium_with": ["elemental Cu", "N₂ gas at 1000 K and 1 bar", "solid Cu₃NbSe₃S from OQMD", "solid Cu₂Nb₃S₆ from our own calculations"]}, "unpaired_electrons": {"0": 1, "-1": 0}}, "ground_state": {"method": "r²SCAN", "program": "our DFT code", "energy_above_hull_meV_per_atom": 0, "magnetic_order": "none"}, "notes_on_the_results": {"notes": ["Aligned by the mean electrostatic potential, HSE06's valence-band top lies 0.52 eV below r²SCAN's, and its conduction-band bottom 0.16 eV above r²SCAN's, whose gap is 1.63 eV with the supercell's settings. Unless it is said below, a deep level stays put while those edges move, so its depth changes by that edge's shift.", "It isn't clear whether one of its orbitals shifts with a band edge from r²SCAN to HSE06, which leaves its donor level (between 2.00 and 2.32 eV below the conduction-band bottom) and its acceptor level (between 0.35 and 0.88 eV above the valence-band top) unsettled.", "At a charge of −1, it has 1 Nb at 1.88 Å and 3 Cu at 2.03 to 2.05 Å, where S had 1 Nb at 2.31 Å and 3 Cu at 2.33 Å, and lies 0.4 Å off the site. At a charge of 0, with one unpaired electron and 47% of the atoms' spin on two Cu, one N, one Se and one S, it has 1 Nb at 1.89 Å and 3 Cu at 2.01 to 2.04 Å, where S had 1 Nb at 2.31 Å and 3 Cu at 2.33 Å, and lies 0.5 Å off the site.", "At a charge of 0 the defect can capture an electron from the conduction-band bottom, which frees 1.44 eV. Its luminescence isn't settled, since its level (0/−1) turns on whether one of its orbitals moves with a band edge, which is in doubt, so these numbers are only for information. The atoms then move, by 1.3 amu^½ Å in mass-weighted distance, and give 0.05 eV to phonons, so the emission peaks at 1.39 eV. They relax too little within the cell for the phonons' energy to be told from noise, but by a classical estimate the band is 0.12 eV wide at half its height at 300 K. As it came, that energy is 29 meV, for a Huang–Rhys factor of 1.7, which is only for information. The two states' parabolas cross 9.9 eV up, which is the classical barrier to capture without light. Any error in HSE06's gap passes into these energies.", "These numbers aren't settled, and are only for information. With the Fermi level at the valence-band top, the formation energy came out at 2.74 eV at a charge of 0. Counted from the valence-band top, the runs put the level (0/−1) at 0.88 eV.", "At a charge of +1, where it isn't stable, the last carriers may be the band's own, which only so small a cell holds near the defect. Only the nearest neighbours are listed, so longer bonds may be left out."]}, "run_times": {"this_property": ["Our DFT code, r²SCAN single point (8 atoms, 48 k-points): 9 s on 4 vCPUs (AMD EPYC).", "Our DFT code, HSE06 single point with band energies (8 atoms, 54 k-points, bands at 7 k-points): 76 s on 16 vCPUs (AMD EPYC).", "Our DFT code, r²SCAN single point with band energies (8 atoms, 108 k-points, bands at 4 k-points): 10 s on 4 vCPUs (AMD EPYC).", "Our DFT code, r²SCAN DFPT Γ-point phonons, permittivity and Born charges with their ground state (8 atoms, 96 k-points, further k-points of its own for the field's response): 42 s on 16 vCPUs (AMD EPYC).", "pydefect, finite-size charge corrections, 12 runs: 2 to 4 s each on 4 vCPUs, summing to 29 s.", "Its runs, timed or not, include those on the perfect crystal, and any on an element, but not those behind its hull of competing phases."]}}